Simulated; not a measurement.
{"formula": "CdC2O4", "space_group": "P2_1/c", "property": "Seebeck coefficient against doping and temperature", "of": {"carriers": "holes"}, "method": {"name": "Boltzmann equation at a constant relaxation time, on r²SCAN's bands with spin–orbit coupling", "program": "The DFT code and BoltzTraP2 26.3.1", "known_error": "In our only tests with gaps over 1 eV in r²SCAN, on three oxides and TiCoSb, whose gaps reach 2.2 eV, it fell short of all 14 measured coefficients, typically by a third."}, "notes": ["BoltzTraP2 interpolated the bands from 291 k-points that symmetry leaves distinct, and misses further points near the edges by about 1 meV.", "Each mass is that of one parabolic band with as many holes and the same conductivity or Seebeck coefficient.", "The values without an axis are for grains of all orientations side by side. In so low a symmetry the axes are the conductivity's principal ones, which are found anew at each doping and temperature.", "While one sign of carrier conducts, the coefficient depends on how the relaxation time changes with energy, and not on its length. The second set of values has scattering in proportion to the density of states, which in doped crystals missed measurements by more, nearly always falling short, and sometimes had the wrong sign.", "Doping only moves the Fermi level in the static crystal's bands, which is crude at 10²¹ per cm³. Phonon drag and polarons are left out, and whether the crystal can be so doped or so heated isn't calculated.", "The remaining notes are on the crystal's structure and ground state.", "The gap in r²SCAN is typically 20 to 30% too narrow, by our tests."], "caution": "Some of these results are doubtful; see the notes after them.", "structure": {"cell": {"a": 5.829, "b": 5.295, "c": 6.356, "beta": 122.77}, "sites": [["Cd", "2a", 0, 0, 0], ["C", "4e", 0.4552, 0.1209, 0.5382], ["O", "4e", 0.2121, 0.1941, 0.3909], ["O", "4e", 0.3741, 0.7284, 0.7625]], "relaxed_in": "r²SCAN", "starting_structure": "a measured one from the Crystallography Open Database"}, "values": {"net_doping_per_cm3": [1e+18, 1e+19, 1e+20, 1e+21], "seebeck_coefficient_microvolt_per_K": {"300 K": [730, 531, 334, 141], "600 K": [791, 592, 394, 197], "900 K": [826, 627, 429, 231]}, "seebeck_coefficient_with_scattering_by_density_of_states_microvolt_per_K": {"300 K": [707, 509, 312, 129], "600 K": [771, 573, 375, 178], "900 K": [806, 608, 410, 212]}, "seebeck_coefficient_by_axis_microvolt_per_K": {"best conducting": {"300 K": [736, 538, 340, 146], "600 K": [795, 597, 398, 200], "900 K": [826, 628, 429, 230]}, "second": {"300 K": [712, 513, 315, 122], "600 K": [775, 577, 379, 184], "900 K": [823, 624, 426, 232]}, "third": {"300 K": [707, 509, 311, 116], "600 K": [772, 574, 376, 182], "900 K": [827, 628, 431, 238]}}, "conductivity_over_relaxation_time_1e18_per_ohm_m_s": {"300 K": [0.014, 0.14, 1.4, 13], "600 K": [0.012, 0.12, 1.2, 11], "900 K": [0.01, 0.1, 1.0, 9.9]}, "conductivity_over_relaxation_time_by_axis_1e18_per_ohm_m_s": {"best conducting": {"300 K": [0.032, 0.32, 3.2, 31], "600 K": [0.029, 0.29, 2.9, 28], "900 K": [0.025, 0.25, 2.5, 24]}, "second": {"300 K": [0.0052, 0.052, 0.51, 4.4], "600 K": [0.0039, 0.039, 0.38, 3.5], "900 K": [0.0032, 0.032, 0.32, 3.0]}, "third": {"300 K": [0.0047, 0.047, 0.46, 3.9], "600 K": [0.0034, 0.034, 0.34, 3.0], "900 K": [0.0028, 0.028, 0.28, 2.6]}}, "fermi_level_below_the_valence_band_top_eV": {"300 K": [-0.16, -0.1, -0.04, 0.03], "600 K": [-0.37, -0.25, -0.13, 0.0], "900 K": [-0.6, -0.42, -0.24, -0.05]}, "conductivity_mass_in_electron_masses": {"300 K": [2.0, 2.0, 2.0, 2.2], "600 K": [2.4, 2.4, 2.4, 2.5], "900 K": [2.7, 2.7, 2.7, 2.8]}, "seebeck_mass_in_electron_masses": {"300 K": [6.2, 6.2, 6.2, 5.6], "600 K": [5.0, 5.0, 5.0, 4.7], "900 K": [4.4, 4.4, 4.3, 4.2]}, "highest_power_factor_over_relaxation_time_1e10_W_per_m_K2_s": {"300 K": 27, "600 K": 44, "900 K": 53}, "doping_at_that_power_factor_per_cm3": {"300 K": 7e+20, "600 K": 1e+21, "900 K": 1e+21}, "seebeck_coefficient_at_that_power_factor_microvolt_per_K": {"300 K": 172, "600 K": 197, "900 K": 231}, "gap_of_these_bands_eV": 3.82}, "ground_state": {"method": "r²SCAN", "program": "dft", "energy_above_hull_meV_per_atom": 86, "magnetic_order": "none"}, "notes_on_the_results": {"notes": ["The bands have a gap of 3.82 eV, against a gap of 3.83 eV without spin–orbit coupling.", "Within 0.3 eV of their top, the valence bands have maxima at the zone-boundary point k = (0.5, 0.5, −0.5) (one valley, shared by 2 bands), at Γ (one valley, 0.15 eV lower) and at a point near k = (0.5, 0.35, 0) (2 valleys, 0.23 eV lower). Here k is in the reciprocal axes of the conventional cell. Valleys with a barrier of under 15 meV between them count as one.", "The highest power factor is sought among the dopings of 10¹⁷ to 10²¹ per cm³ that give the coefficient the carriers' own sign, and leave the Fermi level within 0.5 eV of the gap. At 600 and 900 K it is still rising at one of those limits."]}, "run_times": {"this_property": ["r²SCAN+SOC single point with band energies, 2 runs (14 atoms, 64 k-points): 15 s (bands at 77 k-points) and 27 s (bands at 250 k-points) on 16 vCPUs (AMD EPYC).", "BoltzTraP2, band interpolation and Boltzmann transport (14 atoms, 7 bands, 291 irreducible k-points): 5 s on 4 vCPUs (Intel Xeon).", "BoltzTraP2, band interpolation and search for valleys (14 atoms, 7 bands, 291 irreducible k-points): 2 s on 4 vCPUs (Intel Xeon).", "Together these used 12 vCPU-minutes."]}}